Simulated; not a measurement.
{"formula": "CoPdO2", "space_group": "R-3m", "property": "the elastic constants, and the bulk, shear and Young's moduli, in a hybrid", "method": {"name": "small strains in a hybrid, starting from the crystal as relaxed in r²SCAN0", "program": "dft", "run_in": "r²SCAN0", "as_run": ["The DFT code strained the relaxed crystal in r²SCAN0. Its stresses are corrected for a coarse k-mesh by runs of r²SCAN. r²SCAN has next to no gap there, so that correction is rough. With unscreened exchange a metal's shear constants may be further off."], "by_quantity": ["bulk modulus: r²SCAN0, Hill's mean"], "in_general": "The crystal is strained slightly along each independent direction, in the hybrid that relaxed it and its own magnetic order. Each cell's atoms are relaxed on a coarse k-mesh, and r²SCAN's change of stress on a fine one corrects for that, except in a magnetic or correlated insulator, or where a strain nearly closes r²SCAN's gap. The moduli are Hill's means at 0 K. The DFT code relaxes the crystal and each strained cell's atoms, and gives the stresses. Our own scripts combine them and fit the constants.", "caveats": ["Those differ slightly, which adds to the error of any difference between the runs, and can by itself fail a check."]}, "caution": "Some of these results are doubtful; see the notes after them.", "values": {"bulk_modulus_in_GPa": 247, "shear_modulus_in_GPa": 107, "Young's_modulus_in_GPa": 280}, "structure": {"cell": {"a": 2.811, "c": 17.603}, "sites": [["Co", "3a", 0, 0, 0], ["Pd", "3b", 0, 0, 0.5], ["O", "6c", 0, 0, 0.3875]], "relaxed_in": "r²SCAN0", "starting_structure": "a calculated one from the Materials Project"}, "notes_on_the_results": {"notes": ["The DFT code strained the relaxed crystal in r²SCAN0. Its stresses are corrected for a coarse k-mesh by runs of r²SCAN. r²SCAN has next to no gap there, so that correction is rough. With unscreened exchange a metal's shear constants may be further off.", "Elastic constants in GPa (atoms relaxed under strains of about 2%, x along a and y in the plane of a and b): C₁₁ = 377, C₁₂ = 149, C₁₃ = 136, C₃₃ = 696, C₄₄ = 66.8, C₁₄ = −4.9.", "A polycrystal, by Hill's mean: bulk modulus 247 GPa, shear modulus 107 GPa, Young's modulus 280 GPa, Poisson's ratio 0.31.", "With 800 k-points on the coarse mesh in place of 675, the bulk and shear moduli are 248 and 111 GPa, and single strains' stiffnesses move by up to 10%.", "Held at the hybrid's lattice and not its own, and with its atoms relaxed, r²SCAN gives a bulk modulus of 251 GPa and a shear modulus of 97.3 GPa."], "on_the_method": {"caveats": ["With 800 k-points on the coarse mesh in place of 675, the bulk and shear moduli are 248 and 111 GPa, and single strains' stiffnesses move by up to 10%."]}}, "run_times": {"this_calculation": ["r²SCAN relaxation in a fixed cell for the elastic constants, 5 runs (4 atoms, 26×26×26 k-mesh): from 17 s (1 step) to 2.0 min (5 steps) on 16 vCPUs (AMD EPYC), summing to 6.2 min.", "r²SCAN0 relaxation in a fixed cell for the elastic constants, 4 runs (4 atoms, 675 k-points): from 2.4 min (1 step) to 8.0 min (3 steps) on 16 vCPUs (Intel Xeon), summing to 17 min.", "r²SCAN single point for the elastic constants, 8 runs (4 atoms): from 8 s (675 k-points) to 11 s (800 k-points) on 4 vCPUs (AMD EPYC), summing to 80 s.", "r²SCAN single point for the elastic constants, 4 runs (4 atoms, 26×26×26 k-mesh): 23 to 65 s each on 16 vCPUs, summing to 3.1 min.", "r²SCAN0 single point for the elastic constants, 4 runs (4 atoms, 800 k-points): 52 to 89 s each on 16 vCPUs, summing to 4.2 min.", "Together these used 8.2 vCPU-hours."]}}